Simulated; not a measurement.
{"formula": "ScPuO5", "space_group": "C2/c", "property": "magnetic ground state among collinear orders", "method": {"name": "r²SCAN+U (U = 1 eV on Pu)", "program": "dft", "known_error": "Our tests don't give its error for the magnetic order of a compound of Np or Pu, and it can choose the wrong order, or give one to a crystal that really has none."}, "notes": ["The moments are spins alone, and a site's is that within a sphere whose radius is about 0.4 of its atom's shortest bond.", "A label such as O2 counts that element's sites, in the structure's order.", "The values with spin–orbit coupling rest on a further run, with no atom moved and the spins started along c. All the others leave it out. A small change in an actinide's spin doesn't show that the coupling matters little.", "The moments on plutonium are the spins alone, without the orbital moment, which opposes the spin and is usually as large or larger. The real moments on plutonium, and their order, may be quite different, or they may vanish.", "With spin–orbit coupling a gap in r²SCAN+U is usually too narrow, so it needn't be nearer the real one than the gap without."], "caution": "Some of these results are doubtful; see the notes after them.", "values": {"magnetic_order": "antiferromagnetic", "kind_of_order_is_decided_in_this_method": true, "net_moment_μB_per_formula_unit": 0.0, "site_moments_μB": {"Pu": [1.09, -1.09], "O2": [0.07, -0.07], "O3": [0.06, -0.06]}, "with_spin_orbit": {"sizes_of_spin_moments_μB": {"Pu": 0.98}}, "without_it_on_the_same_k_points": {"sizes_of_spin_moments_μB": {"Pu": 1.09}}, "list_of_orders": [{"order": "the ground state's order (spins opposed in all of the Pu–Pu pairs at 3.98 Å, half at 5.38 Å and half at 5.42 Å)", "energy_meV_per_magnetic_atom": -3.1}, {"order": "spins opposed in half of the Pu–Pu pairs at 3.98 Å, half at 5.38 Å and half at 5.42 Å", "energy_meV_per_magnetic_atom": -2.8}, {"order": "spins opposed in none of the Pu–Pu pairs at 3.98 Å, half at 5.38 Å and half at 5.42 Å", "energy_meV_per_magnetic_atom": -2.3}, {"order": "spins opposed in all of the Pu–Pu pairs at 3.98 Å, none at 5.38 Å and all at 5.42 Å", "energy_meV_per_magnetic_atom": -2.1}, {"order": "parallel spins", "energy_meV_per_magnetic_atom": 0}]}, "structure": {"cell": {"a": 8.884, "b": 6.2, "c": 7.963, "beta": 117.31}, "sites": [["Sc", "4e", 0, 0.4674, 0.25], ["Pu", "4a", 0, 0, 0], ["O", "4e", 0, 0.1374, 0.25], ["O", "8f", 0.0161, 0.3046, 0.9495], ["O", "8f", 0.2353, 0.0228, 0.6276]], "relaxed_in": "r²SCAN+U (U = 1 eV on Pu)", "starting_structure": "a calculated one from the Alexandria database"}, "ground_state": {"method": "r²SCAN+U", "program": "dft", "energy_above_hull_meV_per_atom": 193}, "notes_on_the_results": {"notes": ["By their coarse meshes of k-points, the list's energies can be several meV off.", "Spins are opposed in all of the Pu–Pu pairs at 3.98 Å and in half at 5.38 Å. The spins form alternating (1 1 −2) layers, 3.4 Å apart.", "This is the lowest state found from ten collinear starts. The list's distances and energies, per Pu, are from rougher runs with fewer k-points, on the structure relaxed from parallel spins. With the full k-points, and relaxed only where that promised a gain, this state lies 3.1 meV per Pu below parallel spins. Relaxing this order promised next to no gain, so its structure is the one to which the parallel start relaxed. The list leaves out further states, from −2.0 up.", "The electrons with a U may settle in several states, and this is the lowest that a search found in this cell."]}}